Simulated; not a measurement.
{"formula": "CaRh4As2", "space_group": "P4_2/mnm", "property": "relaxed structure and formation energy", "method": {"name": "r²SCAN", "program": "dft", "known_error": "On compounds other than oxides and halides in our tests, it missed measured formation enthalpies by 0.06 eV per atom and volumes by 1.6% on average. Its competing phases and elements may have used any of our builds. Put on one zero, their energies agreed within 0.13 meV per atom in nine of ten, but about one magnetic run in fifty ended in another state."}, "notes": ["A learned potential took the relaxation's first steps, and DFT finished it. No distortion of lower symmetry was looked for, except any that an order of spins or orbitals brings, so the crystal may be unstable against one.", "The hull is built from a list of measured and predicted phases of these elements, in the same method. Most of those were relaxed by a learned potential and then loosely by DFT, which in a few left the potential's cell as it was.", "In our tests the cohesive energies of 22 transition metals missed by 0.4 eV per atom on average, and a compound carries its elements' errors in proportion.", "The states at the Fermi level are averaged over about 0.1 eV.", "The formation energy is relative to fcc Ca, fcc Rh and black As (not its usual form).", "Our list of phases has no other structure of this formula, so none was compared."], "values": {"formation_energy_eV_per_atom": -0.686, "energy_above_hull_meV_per_atom": 35, "cohesive_energy_eV_per_atom": 4.91, "band_gap_eV": 0.0, "states_at_fermi_level_per_eV_per_atom": 0.51, "unenhanced_sommerfeld_coefficient_mJ_per_K2_per_mol_of_atoms": 1.21, "density_g_per_cm3": 8.8, "volume_Å3_per_atom": 16.22, "magnetic_order": "none", "dimensions_of_bonding": 3, "is_polar": false, "nearest_neighbours_Å": {"Rh–As": 2.48, "Ca–As": 2.94}, "neighbours": {"Ca": "6 As (2 at 2.94 and 4 at 3.16 Å) [CaAs₆ octahedron, angles 74 to 106°]", "Rh": "3 As (2 at 2.48 and 1 at 2.49 Å) and 6 Rh (4 at 2.75, 1 at 2.81 and 1 at 2.84 Å)", "As": "6 Rh (4 at 2.48 and 2 at 2.49 Å) and 3 Ca (1 at 2.94 and 2 at 3.16 Å)"}, "shortest_distances_of_other_pairs_Å": {"Ca–Rh": 3.26, "Ca–Ca": 3.8}, "lowest_mixture_of_other_formulas": [{"formula": "Ca5Rh19As12", "space_group": "P-62m", "share_of_atoms": 0.857, "formation_energy_eV_per_atom": -0.804, "structure_is_by_analogy": true}, {"formula": "CaRh2", "space_group": "P6_3/mmc", "share_of_atoms": 0.071, "formation_energy_eV_per_atom": -0.448, "structure_is_by_analogy": true}, {"formula": "Rh", "share_of_atoms": 0.071}], "energy_above_that_mixture_meV_per_atom": 35}, "structure": {"cell": {"a": 7.727, "c": 3.803}, "sites": [["Ca", "2a", 0, 0, 0], ["Rh", "8i", 0.1659, 0.5738, 0], ["As", "4f", 0.2692, 0.2692, 0]], "relaxed_in": "r²SCAN", "before_relaxation": {"source": "a calculated one from the Alexandria database", "space_group": "P4_2/mnm", "cell": {"a": 7.78, "c": 3.853}, "sites": [["Ca", "2a", 0, 0, 0], ["Rh", "8i", 0.1661, 0.5742, 0], ["As", "4f", 0.2683, 0.2683, 0]]}}, "notes_on_the_results": {"notes": ["Through its 6 As, Ca shares edges with 2 Ca and 12 Rh, and corners with 8 Ca (Ca–As–Ca 143°) and 12 Rh. Through its 3 As, Rh shares edges with 3 Ca and 1 Rh, and corners with 3 Ca and 13 Rh (Rh–As–Rh 67 to 147°).", "The relaxed crystal is itself among the listed phases, one from Alexandria.", "No lower state came from starting with parallel or opposed spins."]}, "run_times": {"relaxation_and_ground_state": ["The learned potential PET-MAD, first guess at the structure, which DFT may not use (14 atoms): 16 s on 4 vCPUs (AMD EPYC).", "r²SCAN single point, 12 runs: from 9 s (14 atoms, 192 k-points, light settings) to 65 s (14 atoms, 160 k-points, spin-polarised, light settings) on 4 vCPUs, summing to 4.9 min.", "r²SCAN relaxation (14 atoms, 160 k-points, 5 steps): 9 s on 16 vCPUs (AMD EPYC).", "r²SCAN single point with band energies (14 atoms, 192 k-points, bands at 118 k-points): 18 s on 16 vCPUs (AMD EPYC).", "Together these used 28 vCPU-minutes."]}}